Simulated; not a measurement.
{"formula": "Hg2PBrCl", "space_group": "C2/m", "property": "Bader charges", "method": {"name": "r²SCAN+rVV10, with Bader's analysis of the density", "program": "our DFT code", "known_error": "In our tests on over 100 crystals, our DFT code's and VASP's mean charges of an element differed by 0.01 e in the median, and by about 0.3 e at most, in perchlorates, where our DFT code's match a calculation with all the electrons."}, "notes": ["Sites are numbered by element in the order of the structure's list, and are given only where an element's atoms differ by 0.05 e or more.", "A Bader charge is not an oxidation state: in a salt it's usually smaller, and in an alloy it also counts how the atoms share the space.", "Our own script averages the atoms' charges, and gives any maximum of the density on a bond between two like atoms of a non-metal or metalloid to those atoms.", "The values leave out spin–orbit coupling.", "The remaining notes are on the crystal's structure and ground state.", "The gap in r²SCAN+rVV10 is typically 20 to 30% too narrow, by our tests."], "structure": {"cell": {"a": 8.857, "b": 8.064, "c": 7.735, "beta": 117.53}, "sites": [["Hg", "4e", 0.25, 0.25, 0], ["Hg", "4i", 0.2227, 0, 0.4266], ["P", "4i", 0.139, 0, 0.081], ["Br", "4h", 0, 0.2293, 0.5], ["Cl", "4i", 0.391, 0, 0.7826]], "relaxed_in": "r²SCAN+rVV10", "starting_structure": "a calculated one, made by putting other elements into a structure from the Materials Project or the Crystallography Open Database and relaxing it with the learned potential PET-OMat"}, "values": {"mean_charges_e": {"Hg": 0.55, "P": -0.02, "Br": -0.53, "Cl": -0.55}, "charges_of_unlike_sites_e": {"Hg1": 0.47, "Hg2": 0.62}, "mean_basin_volumes_Å3": {"Hg": 23.6, "P": 19.7, "Br": 29.8, "Cl": 25.7}}, "ground_state": {"method": "r²SCAN+rVV10", "program": "our DFT code", "energy_above_hull_meV_per_atom": 0, "magnetic_order": "none"}, "run_times": {"this_property": ["Our DFT code, r²SCAN+rVV10 single point with Bader charges (10 atoms, 175 k-points): 6 s on 16 vCPUs (AMD EPYC)."]}}